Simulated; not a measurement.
{"formula": "Y5Zn2Al", "space_group": "I4/mcm", "property": "magnetic moments under pressure", "method": {"name": "r²SCAN, from cells of slightly less and more volume with the shape and atoms relaxed, at 0 K", "program": "dft", "known_error": "In our tests of r²SCAN on three strongly magnetic metals, the net moment's fall with pressure was within 12% of the measured one in two of them, but three times too small in YFe₂, and in 29 crystals whose d ln m/d ln V was 1 or more, another meta-GGA found no magnetic order in half, and typically differed by a factor of two in the rest."}, "caution": "The crystal's structure or ground state is in some doubt; see the notes after the results.", "structure": {"cell": {"a": 7.959, "c": 13.122}, "sites": [["Y", "4c", 0, 0, 0], ["Y", "16l", 0.1621, 0.6621, 0.1466], ["Zn", "8h", 0.3722, 0.8722, 0], ["Al", "4a", 0, 0, 0.25]], "relaxed_in": "r²SCAN", "starting_structure": "a calculated one from the Alexandria database"}, "values": {"log_moment_slope_with_log_volume": 0.32, "hydrostatic_bulk_modulus_GPa": 54.8}, "ground_state": {"method": "r²SCAN", "program": "dft", "energy_above_hull_meV_per_atom": 23, "magnetic_order": "ferromagnetic", "kind_of_order_is_decided_in_this_method": false}, "notes_on_the_results": {"notes": ["With 2% less and more volume (steps of 0.02 in ln V), and the shape and atoms relaxed, in the same magnetic order, the pressure changes by +1.13 and −1.06 GPa, which is a bulk modulus of 54.8 GPa. Each 1% of volume changes a by 0.26% and c by 0.47%.", "The integral of the spin density's size, which is 0.13 μB per atom, changes by −0.76% when squeezed and by +0.52% when stretched, so d ln m/d ln V is 0.32. The net moment changes by −0.013 and +0.011 μB per formula unit.", "The remaining notes are on the crystal's structure and ground state.", "The magnetic order is undecided, since a rougher run with opposed spins, which are slight within the atomic spheres, ended near or below parallel spins and wasn't followed up. DFT often gives a metal weak moments that the real one lacks, so this one's may not be real."]}, "run_times": {"this_property": ["r²SCAN relaxation in a fixed cell, 7 runs (16 atoms, 245 k-points, spin-polarised): from 34 s (2 steps) to 64 s (4 steps) on 16 vCPUs (AMD EPYC), summing to 5.5 min."]}}